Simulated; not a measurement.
{"formula": "K2UPu2Se6", "space_group": "C2/m", "property": "a calculation that gave no result", "of": {"calculation": "an absorption spectrum", "settings": {"gap": "HSE06", "wavelength": 589, "thickness": 500}}, "method": {"name": "an absorption spectrum, for the crystal as relaxed in r²SCAN+rVV10", "program": "dft"}, "notes": ["The remaining notes are on the crystal's structure and ground state.", "A partly filled 5f shell has several states in r²SCAN, and a calculation can end in one that is up to 0.1 eV per atom above the lowest, with another gap and another ranking of the magnetic orders.", "The ground state's moments on uranium and plutonium are the spins alone, without the orbital moments that spin–orbit coupling brings. The real moments on uranium and plutonium, and their order, may be quite different, or they may vanish.", "The ground state's two gaps alone don't show whether spin–orbit coupling has inverted the bands.", "r²SCAN+rVV10 can choose the wrong magnetic order, or give one to a crystal that really has none."], "caution": "The crystal's structure or ground state is in some doubt; see the notes after the results.", "structure": {"cell": {"a": 7.361, "b": 12.685, "c": 7.985, "beta": 108.02}, "sites": [["K", "4g", 0, 0.1688, 0], ["U", "2c", 0, 0, 0.5], ["Pu", "4h", 0, 0.333, 0.5], ["Se", "4i", 0.2543, 0, 0.2966], ["Se", "8j", 0.2317, 0.1643, 0.7052]], "relaxed_in": "r²SCAN+rVV10", "starting_structure": "a calculated one from the Alexandria database"}, "ground_state": {"method": "r²SCAN+rVV10", "program": "dft", "energy_above_hull_meV_per_atom": 18, "magnetic_order": "ferromagnetic", "kind_of_order_is_decided_in_this_method": false}, "notes_on_the_results": {"notes": ["The electrons settled in another state when the spectrum was calculated.", "The remaining notes are on the crystal's structure and ground state.", "The magnetic order is undecided, since the states that were compared may fill their orbitals differently.", "An earlier run with moments ended about 17 meV per atom below the ground state that is given, in a state of the electrons that the final runs didn't find again. So the crystal's energy is probably too high by about that, and the differences between its magnetic orders are in doubt.", "In r²SCAN+rVV10, a gap as narrow as this crystal's is often half the real one, or less."]}, "run_times": {"this_calculation": ["r²SCAN+rVV10 single point with independent-particle optics (11 atoms, 108 k-points, 1 k-point for the optics, 51 empty bands, spin-polarised): 5.2 min on 16 vCPUs (AMD EPYC)."]}}